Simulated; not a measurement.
{"formula": "LaCu2GaGe", "space_group": "P4/nmm", "property": "electric field gradients and quadrupole couplings", "method": {"name": "r²SCAN", "program": "dft", "known_error": "In our tests on 74 crystals, 83 quadrupole couplings of various elements lay typically 10% from the measured ones, and within 25% four times in five, though small ones can be far off."}, "notes": ["The gradients are for atoms at rest. Vzz is the tensor's principal value of largest size. A coupling is the size of eQVzz/h, for the isotope's tabulated quadrupole moment Q (Stone, IAEA, INDC(NDS)-0833, 2021). A site's number counts its element's sites in the structure's order."], "caution": "Some of these results are doubtful; see the notes after them.", "values": {"sites": {"La": {"Vzz_1e21_V_per_m2": 6.07, "asymmetry": 0.0, "isotope": "139La", "quadrupole_coupling_size_MHz": 30.2, "highest_NQR_line_MHz": 6.48}, "Cu1": {"Vzz_1e21_V_per_m2": -0.71, "asymmetry": 0.0, "Vzz_axis": "along c", "isotope": "63Cu", "quadrupole_coupling_size_MHz": 3.8, "highest_NQR_line_MHz": 1.9}, "Cu2": {"Vzz_1e21_V_per_m2": -0.23, "asymmetry": 0.0, "Vzz_axis": "along c (towards a neighbouring Ge)", "isotope": "63Cu", "quadrupole_coupling_size_MHz": 1.24, "highest_NQR_line_MHz": 0.619}, "Ga": {"Vzz_1e21_V_per_m2": -5.86, "asymmetry": 0.0, "isotope": "69Ga", "quadrupole_coupling_size_MHz": 24.2, "highest_NQR_line_MHz": 12.1}, "Ge": {"Vzz_1e21_V_per_m2": 3.33, "asymmetry": 0.0, "isotope": "73Ge", "quadrupole_coupling_size_MHz": 15.8, "highest_NQR_line_MHz": 2.63}}}, "structure": {"origin_choice": 2, "cell": {"a": 4.223, "c": 10.141}, "sites": [["La", "2c", 0.25, 0.25, 0.2428], ["Cu", "2a", 0.75, 0.25, 0], ["Cu", "2c", 0.25, 0.25, 0.6306], ["Ga", "2b", 0.75, 0.25, 0.5], ["Ge", "2c", 0.25, 0.25, 0.871]], "relaxed_in": "r²SCAN", "starting_structure": "a calculated one from the Open Quantum Materials Database"}, "ground_state": {"method": "r²SCAN", "program": "dft", "energy_above_hull_meV_per_atom": 0, "magnetic_order": "none"}, "notes_on_the_results": {"notes": ["At Cu1, a coarser mesh of k-points changes the gradient by 9%.", "At Cu2, a coarser mesh of k-points changes the gradient by 7%.", "By Löwdin's projections, Cu1's d orbitals hold 9.69 electrons, and dxy + dx²−y² − (dxz + dyz)/2 − dz² is +0.02, with z along the axis of Vzz; Cu2's d orbitals hold 9.67 electrons, and dxy + dx²−y² − (dxz + dyz)/2 − dz² is 0.00, with z along the axis of Vzz. These counts move charge from anions to cations, so they compare only between sites with like neighbours, and to about 0.03 electron. A positive imbalance makes Vzz more positive, but uneven p orbitals, which aren't counted, often outweigh it.", "At La, Ga and Ge, a coarser mesh of k-points may change the gradient by up to a quarter, or by 0.04 × 10²¹ V/m² where it is small."]}, "run_times": {"this_property": ["r²SCAN single point with electric field gradients (10 atoms, 2,250 k-points): 25 s on 16 vCPUs (AMD EPYC).", "r²SCAN single point with electric field gradients (10 atoms, 1,024 k-points): 43 s on 4 vCPUs (AMD EPYC).", "r²SCAN single point (10 atoms, 486 k-points): 34 s on 4 vCPUs (AMD EPYC).", "Together these used 12 vCPU-minutes."]}}